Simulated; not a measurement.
{"formula": "Na3Th2NpN6", "space_group": "C2/m", "property": "spin–orbit splittings at the band edges", "method": {"name": "r²SCAN with spin–orbit coupling", "program": "dft", "known_error": "In our tests on 11 semiconductors with no atom heavier than tellurium, r²SCAN's split-off energies were typically 5% under the measured ones (in Carrier and Wei, arXiv:cond-mat/0403409), while its gaps are usually too narrow, and its spin splittings have had only one test against measurement (Sakano et al., arXiv:1205.3005)."}, "notes": ["The bands, and so the gap, were made self-consistent with spin–orbit coupling, with no atom moved.", "The crystal has an inversion, which with time reversal keeps every level twofold, so no band's spins are split.", "Coordinates of k are in the reciprocal axes of the conventional cell.", "The remaining notes are on the crystal's structure and ground state.", "With spin–orbit coupling a gap in r²SCAN is usually too narrow, so it needn't be nearer the real one than the gap without."], "structure": {"cell": {"a": 6.226, "b": 10.84, "c": 6.015, "beta": 109.52}, "sites": [["Na", "2a", 0, 0, 0], ["Na", "4g", 0, 0.3515, 0], ["Th", "4h", 0, 0.1671, 0.5], ["Np", "2d", 0, 0.5, 0.5], ["N", "4i", 0.2581, 0, 0.6854], ["N", "8j", 0.2094, 0.3512, 0.6878]], "relaxed_in": "r²SCAN", "starting_structure": "a calculated one from the Alexandria database"}, "values": {"r²SCAN_gap_without_the_coupling_eV": 0.82, "r²SCAN_gap_with_the_coupling_eV": 0.69, "valence_top_at": "Γ", "conduction_bottom_at": "zone-boundary point k = (0, 0, 0.5)", "valence_spin_splitting_meV": 0, "valence_spin_splitting_coefficient_α_eV_Å": 0, "conduction_spin_splitting_meV": 0, "conduction_spin_splitting_coefficient_α_eV_Å": 0}, "ground_state": {"method": "r²SCAN", "program": "dft", "energy_above_hull_meV_per_atom": 36, "magnetic_order": "none"}, "notes_on_the_results": {"notes": ["Without the coupling, neither edge is a threefold level that lies clear of the other bands, so no split-off energy is given.", "The remaining notes are on the crystal's structure and ground state.", "At its size, the gap in r²SCAN is typically 20 to 40% too narrow, by our tests, and can be under half the real one."]}, "run_times": {"this_property": ["r²SCAN+SOC single point with band energies (12 atoms, 100 k-points, with a search for the band edges over many further k-points): 4.0 min on 16 vCPUs (Intel Xeon)."]}}